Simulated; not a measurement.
{"formula": "LaPtSi3", "space_group": "I4mm", "property": "Bader charges", "method": {"name": "r²SCAN, with Bader's analysis of the density", "program": "our DFT code", "known_error": "In our tests on over 100 crystals, our DFT code's and VASP's mean charges of an element differed by 0.01 e in the median, and by about 0.3 e at most, in perchlorates, where our DFT code's match a calculation with all the electrons."}, "notes": ["Sites are numbered by element in the order of the structure's list, and are given only where an element's atoms differ by 0.05 e or more.", "A Bader charge is not an oxidation state: in a salt it's usually smaller, and in an alloy it also counts how the atoms share the space.", "Our own script averages the atoms' charges, and gives any maximum of the density on a bond between two like atoms of a non-metal or metalloid to those atoms.", "Electrons between the atoms, as in an electride, count as an atom's unless the density has a maximum there.", "The values leave out spin–orbit coupling."], "values": {"mean_charges_e": {"La": 1.59, "Pt": -1.9, "Si": 0.11}, "charges_of_unlike_sites_e": {"Si1": -0.23, "Si2": 0.27}, "mean_basin_volumes_Å3": {"La": 20.4, "Pt": 24.4, "Si": 15.7}}, "structure": {"cell": {"a": 4.357, "c": 9.681}, "sites": [["La", "2a", 0, 0, 0], ["Pt", "2a", 0, 0, 0.3495], ["Si", "2a", 0, 0, 0.6014], ["Si", "4b", 0, 0.5, 0.2383]], "relaxed_in": "r²SCAN", "starting_structure": "a calculated one from the Alexandria database"}, "ground_state": {"method": "r²SCAN", "program": "our DFT code", "energy_above_hull_meV_per_atom": 0, "magnetic_order": "none"}, "run_times": {"this_property": ["Our DFT code, r²SCAN single point with Bader charges (5 atoms, 972 k-points): 13 s on 4 vCPUs (AMD EPYC)."]}}